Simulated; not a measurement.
{"formula": "FePd5Te", "space_group": "P4/mmm", "property": "band gap", "method": {"name": "HSE06, without phonons or spin–orbit coupling", "program": "dft", "known_error": "In our tests HSE06 left no gap in two magnets that are measured to have one of about 1 eV or more."}, "notes": ["The calculation keeps the crystal's symmetry, so it could miss a gap that needs orbitals or charges to order, or atoms to pair.", "Spin–orbit coupling, which is left out, can open a gap in a partly filled 4d or 5d shell.", "The remaining notes are on the crystal's structure and ground state.", "r²SCAN can give a metal moments that are too large, or that the real one lacks, and can choose the wrong order."], "caution": "Some of these results are doubtful; see the notes after them.", "structure": {"cell": {"a": 3.969, "c": 7.396}, "sites": [["Fe", "1a", 0, 0, 0], ["Pd", "1c", 0.5, 0.5, 0], ["Pd", "4i", 0, 0.5, 0.2526], ["Te", "1d", 0.5, 0.5, 0.5]], "relaxed_in": "r²SCAN", "starting_structure": "a calculated one from the Alexandria database"}, "values": {"band_gap_eV": 0.0}, "ground_state": {"method": "r²SCAN", "program": "dft", "energy_above_hull_meV_per_atom": 27, "band_gap_eV": 0.0, "band_gap_with_spin_orbit_eV": 0.0, "magnetic_order": "antiferromagnetic"}, "notes_on_the_results": {"notes": ["HSE06's state is the lower of two that were found with the d or f orbitals filled differently, by 5 meV per atom."]}, "run_times": {"this_property": ["HSE06 single point with band energies (14 atoms, 98 k-points, bands at 9 k-points, spin-polarised): 79 s on 16 vCPUs (AMD EPYC).", "HSE06 single point with band energies (14 atoms, 98 k-points, bands at 9 k-points, spin-polarised): 1.9 min on 32 vCPUs (AMD EPYC).", "PBEsol+U single point, 2 runs (14 atoms, 16 k-points, spin-polarised): 8 to 17 s each on 4 vCPUs (AMD EPYC).", "PBEsol+U search for the lowest filling of the orbitals (14 atoms, 16 k-points, spin-polarised, light settings): 5.7 min on 4 vCPUs (AMD EPYC).", "Together these used 1.8 vCPU-hours."]}}